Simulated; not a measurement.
{"formula": "Sr2AuAl", "space_group": "R3m", "property": "magnetic ground state among collinear orders", "method": {"name": "r²SCAN+rVV10", "program": "dft", "known_error": "On metals with no moment on V to Ni or in an f shell in our tests, it told rightly whether a magnet has a net moment or is an antiferromagnet in 4 of 7, gave moments to 7 of 18 that have no magnetic order, and made weak magnets' moments several times too large. Its competing phases and elements may have used any of our builds. Put on one zero, their energies agreed within 0.13 meV per atom in nine of ten, but about one magnetic run in fifty ended in another state."}, "notes": ["The values with spin–orbit coupling rest on a further run, with no atom moved and the spins started along c. All the others leave it out.", "The polarisation is averaged over about 0.1 eV."], "caution": "Some of these results are doubtful; see the notes after them.", "values": {"magnetic_order": "ferromagnetic", "kind_of_order_is_decided_in_this_method": false, "net_moment_μB_per_formula_unit": 0.18, "magnetisation_T": 0.015, "spin_polarisation_at_fermi_level_percent": 12, "with_spin_orbit": {"net_spin_moment_μB_per_formula_unit": 0.16}, "without_it_on_the_same_k_points": {"net_spin_moment_μB_per_formula_unit": 0.17}, "list_of_orders": [{"order": "parallel spins", "energy_meV_per_magnetic_atom": 0}, {"order": "no moments", "energy_meV_per_magnetic_atom": 14.4}]}, "structure": {"cell": {"a": 4.514, "c": 23.872}, "sites": [["Sr", "3a", 0, 0, 0], ["Sr", "3a", 0, 0, 0.174], ["Au", "3a", 0, 0, 0.4198], ["Al", "3a", 0, 0, 0.7538]], "relaxed_in": "r²SCAN+rVV10", "starting_structure": "a calculated one from the Alexandria database"}, "ground_state": {"method": "r²SCAN+rVV10", "program": "dft", "energy_above_hull_meV_per_atom": 44}, "notes_on_the_results": {"notes": ["By their coarse meshes of k-points, the list's energies can be several meV off.", "The magnetic order is undecided, since no order with opposed spins was tried. The values are for parallel spins. The moment lies between the atoms. DFT often gives a metal weak moments that the real one lacks, so this one's may not be real.", "This is the lowest state found from two collinear starts. The list's distances and energies, per Au, are from rougher runs with fewer k-points, on the structure relaxed from parallel spins. With the two compared states relaxed and with the full k-points, the best other state lies 12.6 meV per Au higher. Most of the moment lies outside the spheres of the atoms that count as magnetic, so these energies aren't couplings between those atoms' spins."]}}